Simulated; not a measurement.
{"formula": "CaPd3P2", "space_group": "C2/m", "property": "electric field gradients and quadrupole couplings", "method": {"name": "r²SCAN", "program": "dft", "known_error": "In our tests on 74 crystals, 83 quadrupole couplings of various elements lay typically 10% from the measured ones, and within 25% four times in five, though small ones can be far off."}, "notes": ["The gradients are for atoms at rest. Vzz is the tensor's principal value of largest size. A coupling is the size of eQVzz/h, for the isotope's tabulated quadrupole moment Q (Stone, IAEA, INDC(NDS)-0833, 2021). A site's number counts its element's sites in the structure's order."], "caution": "Some of these results are doubtful; see the notes after them.", "structure": {"cell": {"a": 15.007, "b": 4.021, "c": 7.292, "beta": 115.08}, "sites": [["Ca", "4i", 0.1573, 0, 0.0678], ["Pd", "4i", 0.0461, 0, 0.3531], ["Pd", "4i", 0.3162, 0, 0.5879], ["Pd", "4i", 0.4009, 0, 0.3059], ["P", "4i", 0.1863, 0, 0.6879], ["P", "4i", 0.4836, 0, 0.8413]], "relaxed_in": "r²SCAN", "starting_structure": "a guess, made by putting other elements into a known structure and scaling its cell"}, "values": {"sites": {"Ca": {"Vzz_1e21_V_per_m2": -1.23, "asymmetry": 0.22, "Vzz_axis": "at 12° to its shortest bond (to P)", "isotope": "43Ca", "quadrupole_coupling_size_MHz": 1.21, "highest_NQR_line_MHz": 0.259}, "Pd1": {"Vzz_1e21_V_per_m2": null}, "Pd2": {"Vzz_1e21_V_per_m2": null}, "Pd3": {"Vzz_1e21_V_per_m2": null}, "P1": {"Vzz_1e21_V_per_m2": -2.66, "asymmetry": 0.44}, "P2": {"Vzz_1e21_V_per_m2": 3.48, "asymmetry": 0.0}}}, "ground_state": {"method": "r²SCAN", "program": "dft", "energy_above_hull_meV_per_atom": 31, "magnetic_order": "none"}, "notes_on_the_results": {"notes": ["In 10²¹ V/m², Vzz comes out as +0.41 (asymmetry 0.82) at Pd1, +3.73 (asymmetry 0.06) at Pd2 and −1.52 (asymmetry 0.39) at Pd3. That isn't given as a value, since it's what is left of large parts that cancel, on which our codes have disagreed.", "At P1 and P2, a coarser mesh of k-points may change the gradient by up to a quarter, or by 0.04 × 10²¹ V/m² where it is small.", "Where the asymmetry is near 1, Vzz's sign and axis say little.", "The remaining notes are on the crystal's structure and ground state.", "Another structure of this formula, one from Alexandria in space group C2/m too but with its atoms arranged differently, lies 19 meV per atom below the crystal."]}, "run_times": {"this_property": ["r²SCAN single point with electric field gradients, 2 runs (12 atoms): 19 s (480 k-points) and 32 s (1,024 k-points) on 16 vCPUs (Intel Xeon)."]}}